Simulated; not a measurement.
{"formula": "Rb2As3", "space_group": "Fmmm", "property": "band gap", "method": {"name": "HSE06, without phonons or spin–orbit coupling, but for the values that name the coupling", "program": "dft"}, "notes": ["Coordinates of k are in the reciprocal axes of the conventional cell."], "structure": {"cell": {"a": 9.049, "b": 10.098, "c": 15.087}, "sites": [["Rb", "8f", 0.25, 0.25, 0.25], ["Rb", "8h", 0, 0.2364, 0], ["As", "8i", 0, 0, 0.341], ["As", "16n", 0.2282, 0, 0.4209]], "relaxed_in": "r²SCAN+rVV10", "starting_structure": "a calculated one from the Materials Project"}, "values": {"band_gap_eV": 0.94, "gap_type": "direct", "valence_top_at": "zone-boundary point k = (0, 1, 0)", "conduction_bottom_at": "zone-boundary point k = (0, 1, 0)", "least_direct_gap_eV": 0.94, "band_gap_with_spin_orbit_eV": 0.93}, "ground_state": {"method": "r²SCAN+rVV10", "program": "dft", "energy_above_hull_meV_per_atom": 0, "band_gap_eV": 0.62, "magnetic_order": "none"}, "notes_on_the_results": {"notes": ["The conduction bands are as low at a point near k = (0.18, 1, 0), to within 0.01 eV.", "The gap with spin–orbit coupling is HSE06's, less the 0.01 eV that the coupling takes from the gap in r²SCAN on this structure."], "on_the_method": {"known_error": "In our tests on 27 semiconductors to which it gave under 1 eV, HSE06 missed the measured gap by 0.2 eV on average."}}, "run_times": {"this_property": ["HSE06 single point with band energies (10 atoms, 45 k-points, bands at 6 k-points): 26 s on 16 vCPUs (AMD EPYC).", "r²SCAN single point, 2 runs (10 atoms): 8 s (32 k-points) and 15 s (128 k-points) on 4 vCPUs (AMD EPYC).", "r²SCAN single point with band energies (10 atoms, 75 k-points, bands at 71 k-points): 7 s on 16 vCPUs (AMD EPYC).", "r²SCAN single point with band energies, 3 runs (10 atoms, 75 k-points): from 11 s (bands at 5 k-points) to 14 s (bands at 10 k-points) on 4 vCPUs (AMD EPYC), summing to 37 s.", "r²SCAN+SOC single point with band energies (10 atoms, 45 k-points, with a search for the band edges over many further k-points): 18 s on 16 vCPUs (AMD EPYC).", "Together these used 18 vCPU-minutes.", "Of these, the runs added for a study of the band edges with spin–orbit coupling (methods run: r²SCAN, r²SCAN+SOC) used 11 vCPU-minutes.", "A calculation may also rest on runs that weren't added for it."]}}